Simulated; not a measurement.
{"formula": "Sr3N2", "space_group": "C2/m", "property": "Bader charges", "method": {"name": "r²SCAN, with Bader's analysis of the density", "program": "our DFT code", "known_error": "In our tests on over 100 crystals, our DFT code's and VASP's mean charges of an element differed by 0.01 e in the median, and by about 0.3 e at most, in perchlorates, where our DFT code's match a calculation with all the electrons."}, "notes": ["Sites are numbered by element in the order of the structure's list, and are given only where an element's atoms differ by 0.05 e or more.", "A Bader charge is not an oxidation state: in a salt it's usually smaller, and in an alloy it also counts how the atoms share the space.", "Our own script averages the atoms' charges, and gives any maximum of the density on a bond between two like atoms of a non-metal or metalloid to those atoms.", "The remaining notes are on the crystal's structure and ground state.", "The gap in r²SCAN is typically 20 to 30% too narrow, by our tests."], "structure": {"cell": {"a": 15.897, "b": 4.059, "c": 10.064, "beta": 100.67}, "sites": [["Sr", "2a", 0, 0, 0], ["Sr", "4i", 0.0273, 0, 0.658], ["Sr", "4i", 0.2913, 0, 0.3815], ["Sr", "4i", 0.3277, 0, 0.0385], ["Sr", "4i", 0.3717, 0, 0.7262], ["N", "4i", 0.1419, 0, 0.4881], ["N", "4i", 0.1802, 0, 0.128], ["N", "4i", 0.4704, 0, 0.1899]], "relaxed_in": "r²SCAN", "starting_structure": "a guess, made by putting other elements into another crystal's structure, and relaxing or resizing it with learned potentials"}, "values": {"mean_charges_e": {"Sr": 1.35, "N": -2.02}, "charges_of_unlike_sites_e": {"Sr1": 1.41, "Sr2": 1.34, "Sr3": 1.33, "Sr4": 1.33, "Sr5": 1.36}, "mean_basin_volumes_Å3": {"Sr": 19.7, "N": 23.7}}, "ground_state": {"method": "r²SCAN", "program": "our DFT code", "energy_above_hull_meV_per_atom": 56, "magnetic_order": "none"}, "notes_on_the_results": {"notes": ["The remaining notes are on the crystal's structure and ground state.", "Another structure of this formula, one from the Materials Project in space group Ia-3, lies 35 meV per atom below the crystal."]}, "run_times": {"this_property": ["Our DFT code, r²SCAN single point with Bader charges (15 atoms, 120 k-points): 8 s on 16 vCPUs (Intel Xeon)."]}}